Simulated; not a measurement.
{"formula": "GaBF4", "space_group": "Pnma", "property": "lattice thermal conductivity", "of": {"temperature_K": 300}, "method": {"name": "the phonons' Boltzmann equation with three-phonon, four-phonon and isotope scattering, and wave-like tunnelling between branches, on forces from r²SCAN", "program": "The DFT code, phono3py 4.13 and FourPhonon 1.3, with our own scripts for the force constants", "known_error": "In our tests near 300 K, some in PBEsol, crystals that were too anharmonic for this method or had imaginary modes came out at 0.3 to 4 times the measured value."}, "notes": ["The crystal is taken as perfectly ordered, and any mixing of its elements on one kind of site, as in a solid solution, would usually lower the conductivity, and greatly if their masses differ widely.", "An element's sites are numbered in the order in which the structure lists them.", "Wavevectors q are in the reciprocal axes of the conventional cell.", "The remaining notes are on the crystal's structure and ground state.", "The gap of a halide in r²SCAN is typically 25 to 35% too narrow, by our tests."], "caution": "Some of these results are doubtful; see the notes after them.", "structure": {"cell": {"a": 8.698, "b": 5.434, "c": 7.098}, "sites": [["Ga", "4c", 0.1929, 0.25, 0.1842], ["B", "4c", 0.076, 0.25, 0.6778], ["F", "4c", 0.1923, 0.25, 0.5396], ["F", "4c", 0.4312, 0.25, 0.9039], ["F", "8d", 0.0943, 0.0388, 0.791]], "relaxed_in": "r²SCAN", "starting_structure": "a calculated one from the Alexandria database"}, "values": {"conductivity_W_per_m_K": null}, "ground_state": {"method": "r²SCAN", "program": "dft", "energy_above_hull_meV_per_atom": 11, "magnetic_order": "none"}, "notes_on_the_results": {"notes": ["The conductivity isn't settled, since at 300 K the calculated widths of its phonons are on average 67.2% of their frequencies, counting none as over 100%, and we trust this perturbation theory only up to 8%. Without four-phonon scattering, whose calculated rates are unsure once they are so high, the mean width would be 24.1%. The fitted force constants give no imaginary phonon.", "The solution itself came to 1.10 W/(m K), as a mean over directions. That and the figures below may be far off, and count as no values. In our tests, crystals that were too anharmonic mostly came out at 0.4 to 0.9 times their measured conductivities, but CuI at 4 times. The force constants were fitted to the forces in 58 randomly displaced supercells, with Born charges found by perturbation theory with r²SCAN.", "By direction, the solution came to 1.23 W/(m K) along a, 1.02 along b and 1.04 along c.", "The heat capacity is 2.18 MJ/(m³ K). In displacements as large as classical thermal motion's, the cubic forces are 16% of the harmonic ones. The strongest bonds set that figure, which says little of a loosely held atom. Over all the modes, most of which carry little heat, the phonons' widths are on average 67.2% of their frequencies, and would be 24.1% without four-phonon scattering. Four-phonon collisions make 81% of the scattering of those that carry the heat.", "Half of the heat is carried by phonons below 341 cm⁻¹, and nine tenths below 507, in a spectrum that reaches 1156 and whose widest gap runs from 527 to 760. Half is carried by free paths of over 0.40 nm, in modes that hold 5.1% of the heat capacity. Half is carried by phonons that are faster than 0.76 km/s, and half by those that live longer than 0.62 ps. These medians follow whichever modes still carry the heat, so more scattering can raise them.", "By frequency, in steps of 100 cm⁻¹ from zero, the shares of the heat are 37, 12, 0, 39, 0 and 9%, with 3% above 600. By branch, counted from the lowest at each wavevector, the first 6 carry 10, 8, 6, 3, 1 and 1%, and the other 66 together 71%.", "These are the 8 modes with the largest shares of the heat on this mesh of 245 wavevectors, each with its number of equivalent wavevectors, its frequency, speed and lifetime, and their joint share: branch 3 at q = (0, 0, 1/7), ×2, 21 cm⁻¹, 2.8 km/s, 0.75 ps, 2.4%; branch 2 at q = (1/5, 1/7, 1/7), ×8, 21 cm⁻¹, 1.7 km/s, 0.31 ps, 1.4%; branch 1 at q = (1/5, 1/7, 1/7), ×8, 14 cm⁻¹, 1.2 km/s, 0.50 ps, 1.3%; branch 1 at q = (2/5, 1/7, 1/7), ×8, 21 cm⁻¹, 1.4 km/s, 0.42 ps, 1.1%; branch 2 at q = (0, 1/7, 1/7), ×4, 17 cm⁻¹, 1.8 km/s, 0.39 ps, 1.1%; branch 1 at q = (1/5, 1/7, 0), ×4, 10 cm⁻¹, 1.3 km/s, 0.62 ps, 0.9%; branch 2 at q = (1/5, 1/7, 0), ×4, 13 cm⁻¹, 1.1 km/s, 0.79 ps, 0.9%; branch 3 at q = (1/5, 0, 1/7), ×4, 25 cm⁻¹, 1.8 km/s, 0.33 ps, 0.9%. The modes nearest Γ also stand for the longer waves that the mesh misses, so their shares, and those of the lowest frequencies, depend on the mesh. The four-phonon rates are sampled at random, so the lifetime and share of a mode that is scattered mostly that way can be far off.", "It would be 190% higher without four-phonon scattering, the same with one isotope of each element, and the same by relaxation times, which treat every collision as resisting the flow. The rise without four-phonon scattering is more than those collisions' share suggests, partly since it rests on modes with little other scattering, which are sampled coarsely. Tunnelling between modes gives 97% of it, or 1.1 W/(m K), which is left out of the shares of the heat above. In grains of 100 nm, whose walls scatter every phonon, it is 1.10 W/(m K), or 100% as much. That includes 1.1 W/(m K) of tunnelling, which was calculated again with the walls' scattering added to the modes' widths. Of the heat in those grains, tunnelling aside, half is carried below 341 cm⁻¹ and nine tenths below 507, and the lowest three branches carry 24%. With tunnelling, the conductivity within such a grain is 1.23 W/(m K) along a, 1.02 along b and 1.04 along c. Tunnelling isn't calculated again for the mean values without four-phonon scattering and with one isotope of each element, but is held at 1.1 W/(m K).", "By the fitted force constants, the lowest optical mode at Γ is 26 cm⁻¹, moving the atoms mostly along c, with 86% of its kinetic energy on Ga and 12% on F; and the lowest mode of the waves that double the cell, at q = (1/2, 0, 0), is 21 cm⁻¹, moving the atoms mostly along c, with 71% of its kinetic energy on Ga and 25% on F (12% on F3 and 11% on F1). Under 40 cm⁻¹ the fit can be off by tens of cm⁻¹, and can hide a weak instability. A mode can be low because its atoms are heavy, so these shares needn't show which atom is held most loosely.", "At 300 K its phonons are strongly damped. Heat then also shifts their frequencies, which is left out, and can change the value by a third or more. The widths and the four-phonon share may be too high, and the conductivity too low, since the crystal has stiff bonds, with phonons up to 1156 cm⁻¹, and where such bonds swing, as in a molecular ion, this method can overstate four-phonon scattering.", "A separate calculation of its harmonic spectrum, by frozen waves, found no imaginary mode at its own wavevectors."]}, "run_times": {"this_property": ["Drawing of randomly displaced supercells: 2 s on 4 vCPUs (AMD EPYC).", "r²SCAN single point, 62 runs: from 7 s (72 atoms, 4 k-points) to 25 s (120 atoms, 6 k-points) on 16 vCPUs (AMD EPYC), summing to 12 min.", "r²SCAN DFPT permittivity and Born charges with their ground state (24 atoms, 36 k-points, further k-points of its own for the field's response): 15 s on 16 vCPUs (AMD EPYC).", "phono3py and FourPhonon, phonon Boltzmann transport with three-phonon scattering and randomly sampled four-phonon processes, after a fit of force constants to given forces (24 atoms, 245 three-phonon q-points): 4.2 min on 16 vCPUs (AMD EPYC).", "Together these used 4.4 vCPU-hours."]}}